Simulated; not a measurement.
{"formula": "SrUO4", "space_group": "R-3m", "property": "phonon spectrum", "method": {"name": "harmonic phonons by finite displacements in r²SCAN", "program": "The DFT code for the forces and phonopy 4.13 for the interpolation, with our own scripts for the force constants and sums", "known_error": "In our tests of r²SCAN on insulators without moments, the highest optical frequency at Γ, without any longitudinal shift, was typically 1.3% from the measured one (91 crystals) and the entropy at 298 K 1.2% (62), with nine in ten within about 6 and 4%, but one soft polar mode was 30% too low."}, "notes": ["The force constants are from frozen waves at 8 distinct wavevectors, on a superlattice that is at least 15 Å across.", "The LO–TO splitting is from Born charges and ε∞ found by perturbation theory with r²SCAN.", "The optical frequencies at Γ are without the shift of the longitudinal modes.", "The sums over the modes are given whether or not the crystal survives to each temperature, and leave out anharmonicity and thermal expansion.", "An instability between the calculated wavevectors could be missed, as could a weak one to a uniform strain.", "The Debye temperature is that of a Debye spectrum with the same mean frequency, and can lie far from the usual one, which rests on the sound waves.", "The dispersion's lines are in the reciprocal axes of the conventional cell, and run from Γ up to the wave that doubles the primitive cell. A point with * is interpolated, which is least sure for the lowest branches, and can make a real mode imaginary. At ζ = 0 the longitudinal modes have their shift for that direction.", "Wavevectors q are in the reciprocal axes of the conventional cell.", "The vibrations are calculated without spin–orbit coupling, which can shift them with such heavy atoms.", "The remaining notes are on the crystal's structure and ground state.", "Where empty 5f levels set the gap, that in r²SCAN can be far narrower than a hybrid functional's, and we haven't tested it against measurement.", "With spin–orbit coupling a gap in r²SCAN is usually too narrow, so it needn't be nearer the real one than the gap without."], "structure": {"cell": {"a": 3.921, "c": 18.556}, "sites": [["Sr", "3a", 0, 0, 0], ["U", "3b", 0, 0, 0.5], ["O", "6c", 0, 0, 0.1402], ["O", "6c", 0, 0, 0.3938]], "relaxed_in": "r²SCAN", "starting_structure": "a calculated one from the Materials Project"}, "values": {"has_imaginary_modes": false, "highest_frequency_cm-1": 751, "optical_frequencies_at_gamma_cm-1": [126, 126, 183, 277, 277, 342, 342, 362, 372, 372, 379, 508, 508, 551, 688], "highest_longitudinal_frequency_at_gamma_cm-1": 751, "frequencies_at_zone_boundary_cm-1": {"q = (0, 0, 3/2)": [69, 69, 108, 108, 109, 190, 277, 277, 326, 326, 352, 386, 386, 389, 507, 507, 689, 751], "q = (0, 1/2, 1)": [86, 112, 127, 138, 183, 202, 203, 228, 242, 346, 374, 402, 430, 440, 468, 522, 602, 658], "q = (1/2, 0, 1/2)": [96, 112, 135, 145, 174, 182, 220, 236, 242, 339, 377, 377, 420, 446, 497, 522, 598, 655]}, "dispersion_cm-1": {"(ζ, 0, 0)": {"ζ = 0": [0, 0, 0, 126, 127, 183, 277, 342, 342, 362, 370, 372, 379, 508, 508, 526, 551, 688], "ζ = 3/8*": [72, 112, 129, 146, 162, 181, 226, 232, 261, 338, 378, 397, 433, 439, 513, 520, 579, 657], "ζ = 3/4": [69, 80, 117, 126, 159, 170, 247, 261, 293, 345, 357, 372, 416, 429, 495, 516, 645, 677], "ζ = 9/8*": [60, 64, 97, 118, 130, 184, 268, 308, 324, 329, 335, 384, 400, 402, 507, 509, 665, 718], "ζ = 3/2": [86, 112, 127, 138, 183, 202, 203, 228, 242, 346, 374, 402, 430, 440, 468, 522, 602, 658]}, "(ζ, ζ, 0)": {"ζ = 0": [0, 0, 0, 126, 127, 183, 277, 342, 342, 362, 370, 372, 379, 508, 508, 526, 551, 688], "ζ = 1/6*": [69, 86, 124, 134, 160, 168, 232, 271, 288, 328, 363, 405, 427, 465, 502, 535, 569, 661], "ζ = 1/4": [104, 115, 142, 149, 163, 170, 217, 244, 275, 317, 343, 397, 436, 465, 495, 505, 581, 665], "ζ = 1/3*": [115, 120, 141, 162, 166, 170, 220, 238, 282, 312, 317, 398, 433, 478, 480, 490, 590, 672], "ζ = 1/2": [86, 112, 127, 138, 183, 202, 203, 228, 242, 346, 374, 402, 430, 440, 468, 522, 602, 658]}, "(0, 0, ζ)": {"ζ = 0": [0, 0, 0, 126, 126, 226, 277, 277, 342, 342, 362, 372, 372, 380, 508, 508, 688, 751], "ζ = 3/8*": [23, 23, 37, 124, 124, 222, 277, 277, 339, 339, 359, 375, 375, 383, 508, 508, 688, 751], "ζ = 3/4*": [44, 44, 71, 119, 119, 211, 277, 277, 333, 333, 354, 381, 381, 387, 507, 507, 689, 751], "ζ = 9/8*": [61, 61, 98, 112, 112, 197, 277, 277, 328, 328, 352, 385, 385, 389, 507, 507, 689, 751], "ζ = 3/2": [69, 69, 108, 108, 109, 190, 277, 277, 326, 326, 352, 386, 386, 389, 507, 507, 689, 751]}}, "density_of_states": {"bin_width_cm-1": 40, "percent_of_modes": [0, 3, 9, 12, 9, 6, 8, 4, 8, 8, 8, 5, 9, 1, 2, 2, 6, 1, 0]}, "mean_frequency_cm-1": 321, "mean_frequency_by_element_cm-1": {"Sr": 154, "U": 153, "O": 405}, "debye_temperature_of_the_mean_frequency_K": 616, "widest_gap_cm-1": 10, "branch_groups": [{"branches": 16, "range_cm-1": [0, 541], "kinetic_energy_percent": {"O": 63, "Sr": 19, "U": 18}}, {"branches": 2, "range_cm-1": [551, 751], "kinetic_energy_percent": {"O": 94}}], "zero_point_energy_meV_per_atom": 59.7, "vibrational_free_energy_meV_per_atom": {"50 K": 59, "100 K": 58, "200 K": 48, "298 K": 29, "600 K": -64, "1000 K": -243}, "vibrational_entropy_J_per_K_mol_atoms": {"50 K": 1.5, "100 K": 5.5, "200 K": 14.1, "298 K": 21.3, "600 K": 36.7, "1000 K": 49.0}, "isochoric_heat_capacity_J_per_K_mol_atoms": {"50 K": 3.3, "100 K": 8.7, "200 K": 16.2, "298 K": 20.0, "600 K": 23.5, "1000 K": 24.4}, "isochoric_specific_heat_at_298_K_J_per_g_K": 0.307, "mean_on_site_force_constant_N_per_m": {"Sr": 138, "U": 522, "O": 174}, "rms_displacement_along_one_axis_at_298_K_Å": {"Sr": 0.073, "U": 0.059, "O": 0.081}, "rms_displacement_along_one_axis_at_0_K_Å": {"Sr": 0.037, "U": 0.025, "O": 0.056}, "rms_displacement_by_axis_at_298_K_Å": {"Sr": {"c": 0.071, "perpendicular to c": 0.074}, "U": {"c": 0.054, "perpendicular to c": 0.061}, "O": {"c": 0.078, "perpendicular to c": 0.083}}}, "measured": ["Measured: heat capacity 130.62 J/(mol K) (α (rhombohedral), 298.15 K, low-temperature calorimetry).", "Measured: standard entropy 153.15 J/(mol K) (α (rhombohedral), 298.15 K, low-temperature calorimetry).", "Measured: standard entropy 153.2 J/(mol K) (α, 298.15 K, adiabatic calorimetry)."], "ground_state": {"method": "r²SCAN", "program": "dft", "energy_above_hull_meV_per_atom": 0, "magnetic_order": "none"}, "notes_on_the_results": {"notes": ["The zone's boundary is listed only where a wave doubles the cell. The softest mode there has 90% of its kinetic energy on U, and moves the atoms mostly perpendicular to c. U moves furthest."]}, "run_times": {"this_property": ["r²SCAN single point, 26 runs: from 9 s (6 atoms, 256 k-points) to 27 s (12 atoms, 128 k-points) on 4 vCPUs (AMD EPYC), summing to 9.3 min.", "r²SCAN single point, 22 runs (24 atoms, 64 k-points): 15 to 20 s each on 16 vCPUs (AMD EPYC), summing to 6.1 min.", "r²SCAN DFPT permittivity and Born charges with their ground state (6 atoms, 196 k-points, 256-point k-mesh for the field's response in a reduced basis, 576-point k-mesh for the sum of the electric susceptibility): 2.5 min on 4 vCPUs (AMD EPYC).", "phonopy, phonon spectrum and thermal properties from given force constants (6 atoms): 2 s on 4 vCPUs (Intel Xeon).", "phonopy, phonon density of states from given force constants (6 atoms): 2 s on 4 vCPUs (Intel Xeon).", "phonopy, phonon dispersion from given force constants (6 atoms): 2 s on 4 vCPUs (Intel Xeon).", "Together these used 2.4 vCPU-hours."]}}